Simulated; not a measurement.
{"formula": "Fe3Pt", "space_group": "Pm-3m", "property": "relaxed structure and ground state", "method": {"name": "BLYP", "program": "dft", "in_general": "The crystal is relaxed with density functional theory in a plane-wave PAW code, using BLYP, a GGA functional, with spin. DFT starts from a learned potential's guess (PET-MAD or PET-OMat) where that lies near the starting structure, and from the starting structure too where the guess goes far. A few collinear magnetic orders are tried wherever a moment survives, and the relaxation keeps the starting symmetry unless such an order lowers it. All this is at 0 K, for perfectly ordered crystals, without zero-point energy, spin–orbit coupling, a Hubbard U or long-range dispersion forces."}, "structure": {"cell": {"a": 3.798}, "sites": [["Fe", "3c", 0, 0.5, 0.5], ["Pt", "1a", 0, 0, 0]], "relaxed_in": "BLYP", "starting_structure": "a measured one from the Crystallography Open Database", "before_relaxation": {"space_group": "Pm-3m", "cell": {"a": 3.73}, "sites": [["Fe", "3c", 0, 0.5, 0.5], ["Pt", "1a", 0, 0, 0]]}}, "values": {"volume_Å3_per_atom": 13.7, "density_g_per_cm3": 10.99, "formation_energy_eV_per_atom": -0.087, "band_gap_eV": 0.0, "magnetic_order": "ferromagnetic", "net_spin_moment_μB_per_formula_unit": 8.55, "largest_atomic_spin_moment_μB": 2.78}, "measured": ["Measured at an unlisted temperature: a = 3.730 Å (Buschow et al., Journal of Magnetism and Magnetic Materials 38, 1, 1983; COD 1523353). The relaxed volume is 5.6% larger."], "notes_on_the_results": {"notes": ["Relaxed Fe₃Pt: space group Pm-3m, 4 atoms in the primitive cell, 13.70 Å³ per atom, 10.99 g/cm³", "Neighbours: Fe has 8 Fe at 2.69 Å and 4 Pt at 2.69 Å [cuboctahedron]. Pt has 12 Fe at 2.69 Å [cuboctahedron]. The shortest Pt–Pt distance is 3.80 Å.", "Formation energy: −0.087 eV per atom, from ferromagnetic bcc Fe (space group Im-3m) and fcc Pt (space group Fm-3m).", "Magnetism: ferromagnetic, with a net moment of 8.55 μB per formula unit (μ₀M = 1.819 T). The moments within atomic spheres, whose radii are about 0.4 of each atom's shortest bond and so grow with it, are Fe 2.78, Pt 0.39 μB.", "This is the lowest state found from nine collinear starts. On the structure relaxed from parallel spins, rougher runs with fewer k-points give the states these energies in meV per Fe, by the share of Fe–Fe pairs that are opposed: parallel, 0; 1/3 at 2.68 Å and 1/3 at 3.80 Å, +53; 1/4 at 2.68 Å and half at 3.80 Å, +70; 2/3 at 2.68 Å and 1/3 at 3.80 Å, +86. With each relaxed and with the full k-points, the best other state lies 45 meV per Fe higher. The list leaves out further states, from +91 up.", "Band gap (BLYP): none, so it is a metal. The density of states at the Fermi level, averaged over about 0.1 eV, is 1.17 per eV per atom. Its spin polarisation is 74%, in favour of the minority spin."]}, "run_times": {"this_calculation": ["BLYP single point, 13 runs: from 6 s (4 atoms, 256 k-points, spin-polarised) to 45 s (8 atoms, 432 k-points, spin-polarised, light settings) on 4 vCPUs (Intel Xeon), summing to 3.8 min.", "BLYP relaxation, 4 runs (spin-polarised): from 12 s (4 atoms, 686 k-points, 5 steps) to 46 s (8 atoms, 384 k-points, 6 steps) on 4 vCPUs (Intel Xeon), summing to 2.1 min.", "BLYP single point (4 atoms, 9×9×9 k-mesh, spin-polarised, light settings): 8 s on 4 vCPUs (Intel Xeon).", "BLYP single point with band energies (4 atoms, 4,000 k-points, bands at 140 k-points, spin-polarised): 22 s on 4 vCPUs (Intel Xeon).", "Together these used 26 vCPU-minutes."]}}